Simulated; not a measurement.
{"formula": "CsTl5Br6", "space_group": "C2/m", "property": "spin–orbit splittings at the band edges", "method": {"name": "r²SCAN with spin–orbit coupling", "program": "dft", "known_error": "In our tests on 11 semiconductors with no atom heavier than tellurium, r²SCAN's split-off energies were typically 5% under the measured ones (in Carrier and Wei, arXiv:cond-mat/0403409), while its gaps are usually too narrow, and its spin splittings have had only one test against measurement (Sakano et al., arXiv:1205.3005)."}, "notes": ["The bands, and so the gap, were made self-consistent with spin–orbit coupling, with no atom moved.", "The crystal has an inversion, which with time reversal keeps every level twofold, so no band's spins are split.", "Coordinates of k are in the reciprocal axes of the conventional cell.", "The remaining notes are on the crystal's structure and ground state.", "Without spin–orbit coupling, the gap in r²SCAN+rVV10 of a halide of Tl or Pb is typically about 10% too narrow.", "With spin–orbit coupling a gap in r²SCAN+rVV10 is usually too narrow, so it needn't be nearer the real one than the gap without."], "structure": {"cell": {"a": 8.245, "b": 14.091, "c": 8.209, "beta": 109.13}, "sites": [["Cs", "2a", 0, 0, 0], ["Tl", "2d", 0, 0.5, 0.5], ["Tl", "4g", 0, 0.3306, 0], ["Tl", "4h", 0, 0.1604, 0.5], ["Br", "4i", 0.2725, 0, 0.7551], ["Br", "8j", 0.2358, 0.3249, 0.7364]], "relaxed_in": "r²SCAN+rVV10", "starting_structure": "a calculated one from the Alexandria database"}, "values": {"r²SCAN_gap_without_the_coupling_eV": 2.93, "r²SCAN_gap_with_the_coupling_eV": 2.65, "valence_top_at": "Γ", "conduction_bottom_at": "zone-boundary point k = (0, 1, 0)", "valence_spin_splitting_meV": 0, "valence_spin_splitting_coefficient_α_eV_Å": 0, "conduction_spin_splitting_meV": 0, "conduction_spin_splitting_coefficient_α_eV_Å": 0}, "ground_state": {"method": "r²SCAN+rVV10", "program": "dft", "energy_above_hull_meV_per_atom": 41, "magnetic_order": "none"}, "notes_on_the_results": {"notes": ["Without the coupling, neither edge is a threefold level that lies clear of the other bands, so no split-off energy is given."]}, "run_times": {"this_property": ["r²SCAN single point, 2 runs (12 atoms): 9 s (3×3×3 k-mesh) and 19 s (100 k-points) on 4 vCPUs (Intel Xeon).", "r²SCAN single point with band energies, 2 runs (12 atoms, 3×3×3 k-mesh): 7 s (bands at 40 k-points) and 9 s (bands at 75 k-points) on 16 vCPUs (Intel Xeon).", "r²SCAN+SOC single point with band energies (12 atoms, 3×3×3 k-mesh, with a search for the band edges over many further k-points): 16 s on 16 vCPUs (Intel Xeon).", "Together these used 10 vCPU-minutes."]}}